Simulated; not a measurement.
{"series": "The Σ67 (337)[1-10] symmetric tilt boundary in rock salt crystals", "what_changes": "the crystal", "about": "These values are gathered from the members' own records, and the series may have further members that aren't given here. A pair of members is compared in the methods that have both. The methods disagree on it if two put it in opposite orders, each by more than any stated margin, and it's otherwise too close to tell if one is within that margin. Signs are counted likewise. A percentage is null where the mean size is within the margin. Agreement between methods doesn't show that they're right.", "quantities": [{"quantity": "the boundary's energy, in J/m²", "methods_and_checks": [{"for": ["HfN", "TiC", "ZrN"], "about": "DFT at 0 K in the DFT code, on the lowest form that a search with potentials found, but for any that was set aside. r²SCAN relaxed it, and PBEsol and RPBE are single points, scaled to their own bulk volumes. The boundary has the crystal's own composition. The parted faces keep the boundary's repeat, with no larger reconstruction, and may keep part of the boundary. A larger repeat or a further search may find a weaker cut. Our energies of conducting compounds' boundaries have no lab check, as we found no usable measurement."}, {"for": ["MgO"], "about": "DFT at 0 K in the DFT code, on the lowest form that a search with potentials found, but for any that was set aside. r²SCAN relaxed it, and HSE06 and PBEsol are single points, scaled to their own bulk volumes. The boundary has the crystal's own composition. The parted faces keep the boundary's repeat, or a small multiple of it, with no larger reconstruction, and may keep part of the boundary. A larger repeat or a further search may find a weaker cut. Too few measurements could be compared to pass or fail our energies of oxides' boundaries. The mean error of r²SCAN was 0.83 J/m² for 2 loosely measured polycrystals, MgO and Al₂O₃ (45% of their size). Two or three ordered boundaries stood for each."}, {"for": ["TaC", "TiN"], "about": "DFT at 0 K in the DFT code, on the lowest form that a search with potentials found, but for any that was set aside. r²SCAN relaxed it, and PBEsol and RPBE are single points, scaled to their own bulk volumes. The boundary has the crystal's own composition. The parted faces keep the boundary's repeat, or a small multiple of it, with no larger reconstruction, and may keep part of the boundary. A larger repeat or a further search may find a weaker cut. Our energies of conducting compounds' boundaries have no lab check, as we found no usable measurement."}], "members": [{"member": "HfN", "note": "The grains are distorted even in their middles (an atom's neighbours lie up to 0.14 Å from their places), so the two boundaries interact. ", "r²SCAN": 1.887, "PBEsol": 2.478, "RPBE": 1.682}, {"member": "MgO", "r²SCAN": 2.585, "HSE06": 2.502, "PBEsol": 2.431}, {"member": "TaC", "r²SCAN": 2.389, "PBEsol": 2.451, "RPBE": 2.197}, {"member": "TiC", "r²SCAN": 2.186, "PBEsol": 1.988, "RPBE": 1.818}, {"member": "TiN", "r²SCAN": 2.689, "PBEsol": 2.803, "RPBE": 2.287}, {"member": "ZrN", "note": "Few or none of the search's random starts led straight to this form, so a lower one may well exist. The grains are distorted even in their middles (an atom's neighbours lie up to 0.14 Å from their places), so the two boundaries interact. ", "r²SCAN": 2.28, "PBEsol": 2.616, "RPBE": 2.088}], "agreement": {"margin": 0.02, "all methods": {"on_each_member's_sign": {"agree": 6, "disagree": 0}, "on_each_pair's_order": {"agree": 9, "disagree": 5, "too_close_to_tell": 1}}, "PBEsol against r²SCAN": {"on_each_member's_sign": {"agree": 6, "disagree": 0}, "on_each_pair's_order": {"agree": 9, "disagree": 5, "too_close_to_tell": 1}, "mean_difference": 0.125, "mean_absolute_difference_as_percent_of_the_mean_size": 10.4, "mean_absolute_difference_in_changes_between_members_as_percent_of_their_mean_size": 102.8}, "RPBE against r²SCAN": {"on_each_member's_sign": {"agree": 5, "disagree": 0}, "on_each_pair's_order": {"agree": 10, "disagree": 0}, "mean_difference": -0.272, "mean_absolute_difference_as_percent_of_the_mean_size": 11.9, "mean_absolute_difference_in_changes_between_members_as_percent_of_their_mean_size": 33.0}}}, {"quantity": "the work of separation, in J/m²", "methods_and_checks": [{"for": ["HfN", "TiC", "ZrN"], "about": "DFT at 0 K in the DFT code, on the lowest form that a search with potentials found, but for any that was set aside. r²SCAN relaxed it, and PBEsol and RPBE are single points, scaled to their own bulk volumes. The boundary has the crystal's own composition. The parted faces keep the boundary's repeat, with no larger reconstruction, and may keep part of the boundary. A larger repeat or a further search may find a weaker cut. Our energies of conducting compounds' boundaries have no lab check, as we found no usable measurement."}, {"for": ["MgO"], "about": "DFT at 0 K in the DFT code, on the lowest form that a search with potentials found, but for any that was set aside. r²SCAN relaxed it, and HSE06 and PBEsol are single points, scaled to their own bulk volumes. The boundary has the crystal's own composition. The parted faces keep the boundary's repeat, or a small multiple of it, with no larger reconstruction, and may keep part of the boundary. A larger repeat or a further search may find a weaker cut. Too few measurements could be compared to pass or fail our energies of oxides' boundaries. The mean error of r²SCAN was 0.83 J/m² for 2 loosely measured polycrystals, MgO and Al₂O₃ (45% of their size). Two or three ordered boundaries stood for each."}, {"for": ["TaC", "TiN"], "about": "DFT at 0 K in the DFT code, on the lowest form that a search with potentials found, but for any that was set aside. r²SCAN relaxed it, and PBEsol and RPBE are single points, scaled to their own bulk volumes. The boundary has the crystal's own composition. The parted faces keep the boundary's repeat, or a small multiple of it, with no larger reconstruction, and may keep part of the boundary. A larger repeat or a further search may find a weaker cut. Our energies of conducting compounds' boundaries have no lab check, as we found no usable measurement."}], "members": [{"member": "HfN", "note": "The grains are distorted even in their middles (an atom's neighbours lie up to 0.14 Å from their places), so the two boundaries interact. ", "r²SCAN": 2.71, "PBEsol": 2.72, "RPBE": 2.06}, {"member": "MgO", "r²SCAN": 1.9, "HSE06": 1.69, "PBEsol": 1.77}, {"member": "TaC", "r²SCAN": 3.81, "PBEsol": 4.25, "RPBE": 3.16}, {"member": "TiC", "r²SCAN": 4.3, "PBEsol": 4.71, "RPBE": 3.55}, {"member": "TiN", "r²SCAN": 2.66, "PBEsol": 2.85, "RPBE": 1.93}, {"member": "ZrN", "note": "Few or none of the search's random starts led straight to this form, so a lower one may well exist. The grains are distorted even in their middles (an atom's neighbours lie up to 0.14 Å from their places), so the two boundaries interact. ", "r²SCAN": 2.64, "PBEsol": 2.8, "RPBE": 2.02}], "agreement": {"margin": 0.04, "all methods": {"on_each_member's_sign": {"agree": 6, "disagree": 0}, "on_each_pair's_order": {"agree": 12, "disagree": 3}}, "PBEsol against r²SCAN": {"on_each_member's_sign": {"agree": 6, "disagree": 0}, "on_each_pair's_order": {"agree": 12, "disagree": 2, "too_close_to_tell": 1}, "mean_difference": 0.18, "mean_absolute_difference_as_percent_of_the_mean_size": 7.4, "mean_absolute_difference_in_changes_between_members_as_percent_of_their_mean_size": 26.2}, "RPBE against r²SCAN": {"on_each_member's_sign": {"agree": 5, "disagree": 0}, "on_each_pair's_order": {"agree": 8, "disagree": 0, "too_close_to_tell": 2}, "mean_difference": -0.68, "mean_absolute_difference_as_percent_of_the_mean_size": 21.1, "mean_absolute_difference_in_changes_between_members_as_percent_of_their_mean_size": 7.6}}}, {"quantity": "the excess volume, in Å³/Å²", "methods_and_checks": [{"for": ["HfN", "TiC", "ZrN"], "about": "DFT at 0 K in the DFT code, on the lowest form that a search with potentials found, but for any that was set aside. r²SCAN relaxed it, and PBEsol and RPBE are single points, scaled to their own bulk volumes. The boundary has the crystal's own composition. The parted faces keep the boundary's repeat, with no larger reconstruction, and may keep part of the boundary. A larger repeat or a further search may find a weaker cut. Our energies of conducting compounds' boundaries have no lab check, as we found no usable measurement."}, {"for": ["MgO"], "about": "DFT at 0 K in the DFT code, on the lowest form that a search with potentials found, but for any that was set aside. r²SCAN relaxed it, and HSE06 and PBEsol are single points, scaled to their own bulk volumes. The boundary has the crystal's own composition. The parted faces keep the boundary's repeat, or a small multiple of it, with no larger reconstruction, and may keep part of the boundary. A larger repeat or a further search may find a weaker cut. Too few measurements could be compared to pass or fail our energies of oxides' boundaries. The mean error of r²SCAN was 0.83 J/m² for 2 loosely measured polycrystals, MgO and Al₂O₃ (45% of their size). Two or three ordered boundaries stood for each."}, {"for": ["TaC", "TiN"], "about": "DFT at 0 K in the DFT code, on the lowest form that a search with potentials found, but for any that was set aside. r²SCAN relaxed it, and PBEsol and RPBE are single points, scaled to their own bulk volumes. The boundary has the crystal's own composition. The parted faces keep the boundary's repeat, or a small multiple of it, with no larger reconstruction, and may keep part of the boundary. A larger repeat or a further search may find a weaker cut. Our energies of conducting compounds' boundaries have no lab check, as we found no usable measurement."}], "members": [{"member": "HfN", "note": "The grains are distorted even in their middles (an atom's neighbours lie up to 0.14 Å from their places), so the two boundaries interact. ", "r²SCAN": 0.89}, {"member": "MgO", "r²SCAN": 0.96}, {"member": "TaC", "r²SCAN": 0.38}, {"member": "TiC", "r²SCAN": 0.18}, {"member": "TiN", "r²SCAN": 0.57}, {"member": "ZrN", "note": "Few or none of the search's random starts led straight to this form, so a lower one may well exist. The grains are distorted even in their middles (an atom's neighbours lie up to 0.14 Å from their places), so the two boundaries interact. ", "r²SCAN": 0.61}]}]}